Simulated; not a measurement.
{"formula": "Sn(OH)Cl", "space_group": "C2/m", "property": "Mössbauer parameters", "of": {"nucleus": "119Sn"}, "method": {"name": "r²SCAN+rVV10", "program": "dft", "known_error": "In our tests its isomer shifts missed 27 measured ones by 0.12 mm/s on average, and its splittings were typically a quarter off, and too large for tin(II)."}, "notes": ["The parameters are for atoms at rest. Velocities are for the γ ray of 23.87 keV. The splitting has the sign of eQVzz, for the excited level's tabulated quadrupole moment Q of −132 mb (Stone, IAEA, INDC(NDS)-0833, 2021).", "The isomer shift is against CaSnO₃ or SnO₂, from the density at the nucleus by a straight line that is fitted to the measured shifts of 27 sites. How well it ranks similar crystals hasn't been tested.", "Spin–orbit coupling is left out, which can move the gradients at and beside Sn. In our tests it moved some heavy elements' by next to nothing, and Bi's in Bi₂Se₃ by over half.", "The remaining notes are on the crystal's structure and ground state.", "The gap in r²SCAN+rVV10 is typically 20 to 30% too narrow, by our tests."], "values": {"sites": {"Sn": {"isomer_shift_mm_per_s": 3.75, "quadrupole_splitting_mm_per_s": 1.44, "Vzz_1e21_V_per_m2": -17.2, "asymmetry": 0.28, "Vzz_axis": "towards a neighbouring O"}}}, "structure": {"cell": {"a": 10.932, "b": 3.823, "c": 7.423, "beta": 118.23}, "sites": [["Sn", "4i", 0.1576, 0, 0.2552], ["O", "4i", 0.2029, 0, 0.5774], ["H", "4i", 0.1243, 0, 0.6045], ["Cl", "4i", 0.4556, 0, 0.2316]], "relaxed_in": "r²SCAN+rVV10", "starting_structure": "a calculated one, made by putting other elements into a structure from the Materials Project or the Crystallography Open Database and relaxing it with the learned potential PET-OMat"}, "ground_state": {"method": "r²SCAN+rVV10", "program": "dft", "energy_above_hull_meV_per_atom": 23, "magnetic_order": "none"}, "notes_on_the_results": {"notes": ["By Löwdin's projections, Sn's valence shell holds 1.82 s and 1.33 p electrons, of which the p orbital along the axis of Vzz holds 0.54 electrons, and the two across it 0.40 each on average. These counts move charge from anions to cations, so they compare only between sites with like neighbours, and to about 0.03 electron. In our tests an imbalance of under 0.2 electron followed the gradient poorly. In a few test crystals an s electron was worth about +3.6 mm/s of shift, and a p electron −0.4."]}, "run_times": {"this_property": ["r²SCAN+rVV10 single point with electric field gradients (8 atoms, 288 k-points): 18 s on 4 vCPUs (Intel Xeon).", "r²SCAN+rVV10 single point (8 atoms, 288 k-points): 21 s on 4 vCPUs (Intel Xeon).", "Together these used 2.6 vCPU-minutes."]}}